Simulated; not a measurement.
{"formula": "Nb4SnC2As", "space_group": "P-6m2", "property": "plasma frequency and Fermi velocity", "method": {"name": "r²SCAN", "program": "The DFT code and BoltzTraP2 26.3.1", "known_error": "In our tests on 28 metals, its plasma frequencies missed the measured ones by 13% in the median and were mostly too high, most of all in the magnets Fe and FeSn, at 1.7 and 2.6 times the measured."}, "notes": ["BoltzTraP2 interpolated the bands from 400 irreducible k-points. The sums over the Fermi surface are at 300 K, without spin–orbit coupling. The plasma frequency is Drude's, unscreened. All electrons are taken to have one mean free path λ, which isn't calculated. Correlations that make electrons heavier are left out.", "The remaining notes are on the crystal's structure and ground state.", "r²SCAN puts grey tin, the reference for Sn, about 0.1 eV per atom too far below white tin, the metal (against the real difference in Mehl et al., arXiv:2010.07168). So a metal's formation energy can be about 0.1 eV too high for each Sn atom, as our fit to measured intermetallics also finds, with a wide scatter. That changes its energy above the hull only where elemental Sn is a competing phase."], "values": {"plasma_frequency_eV": 4.75, "rms_fermi_velocity_1e5_m_per_s": 5.19, "resistivity_times_mean_free_path_1e-16_ohm_m2": 12.6, "lowest_plasma_frequency_eV": 3.46, "highest_plasma_frequency_eV": 5.28, "resistivity_times_mean_free_path_along_best_axis_1e-16_ohm_m2": 10.3, "resistivity_times_mean_free_path_along_worst_axis_1e-16_ohm_m2": 23.4}, "structure": {"cell": {"a": 3.305, "c": 12.823}, "sites": [["Nb", "2g", 0, 0, 0.3557], ["Nb", "2h", "1/3", "2/3", 0.1793], ["Sn", "1a", 0, 0, 0], ["C", "2i", "2/3", "1/3", 0.2647], ["As", "1d", "1/3", "2/3", 0.5]], "relaxed_in": "r²SCAN", "starting_structure": "a calculated one from the Open Quantum Materials Database"}, "ground_state": {"method": "r²SCAN", "program": "dft", "energy_above_hull_meV_per_atom": 5, "magnetic_order": "none"}, "notes_on_the_results": {"notes": ["The plasma frequency is 5.28 eV in the ab plane and 3.46 along c, with a root mean square of 4.75. On their own k-mesh, these sums have 0.49 states per eV and atom at the Fermi level.", "The resistivity times λ is 10.3 × 10⁻¹⁶ Ω m² in the ab plane and 23.4 along c, with a harmonic mean of 12.6."]}, "run_times": {"this_property": ["r²SCAN single point with band energies, 2 runs (8 atoms, 432 k-points): 14 s (bands at 72 k-points) and 21 s (bands at 132 k-points) on 4 vCPUs (AMD EPYC).", "r²SCAN single point with band energies, 3 runs (8 atoms, 432 k-points): from 10 s (bands at 400 k-points) to 18 s (bands at 320 k-points) on 16 vCPUs (AMD EPYC), summing to 43 s.", "BoltzTraP2, band interpolation and Boltzmann transport, 3 runs (8 atoms, 5 bands): from 10 s (72 irreducible k-points) to 12 s (400 irreducible k-points) on 4 vCPUs (AMD EPYC), summing to 33 s.", "Together these used 16 vCPU-minutes."]}}